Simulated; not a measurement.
{"material": "amorphous Si₆₇H₂₃N₁₀ at 2.330 g/cm³", "nominal_atomic_percent": {"H": 23.0, "N": 10.0, "Si": 67.0}, "how_its_cells_were_made": "Learned potentials (NEPs) cooled 6 melts of about 120 atoms (starting temperature 2700 to 3100 K) at 5.8 to 25 K/ps, at the stated density. Of several coolings of each, the amorphous one of lowest energy was annealed by the learned potential PET-MAD. The amorphous ones were 6 from NEP89. VASP, in r²SCAN+rVV10 without spin, then relaxed each glass's atoms at 0 K. Springs hindered gas molecules from forming while it was hot. The density is an input. So fast a quench leaves far more dangling bonds than a real film has, and the composition may really crystallise or unmix.", "cell": "Number 3 of 6. One cell's values scatter about the glass's.", "atoms_in_the_cell": {"H": 28, "N": 12, "Si": 81}, "structure": {"method": "A learned potential's quench, last relaxed in r²SCAN+rVV10 by our DFT code.", "cubic_cell_side_angstrom": 12.076, "positions_angstrom": {"H": [[10.5, 0.6, 3.53], [2.84, 6.7, 9.3], [3.11, 1.72, 12.02], [3.75, 3.39, 6.7], [1.24, 1.74, 11.45], [1.07, 2.35, 1.17], [8.62, 9.33, 10.05], [8.93, 7.06, 10.67], [7.5, 5.6, 9.71], [10.64, 2.2, 2.24], [8.85, 0.25, 10.73], [9.26, 1.45, 0.21], [8.94, 0.45, 2.02], [6.49, 1.3, 2.85], [10.98, 1.38, 11.57], [6.71, 7.32, 4.41], [2.89, 2.57, 5.32], [2.34, 2.24, 8.41], [5.67, 5.07, 3.92], [2.24, 4.19, 0.02], [6.51, 7.29, 2.02], [10.11, 5.54, 0.42], [0.35, 2.96, 10.27], [6.04, 4.45, 1.8], [7.34, 4.98, 5.34], [10.54, 4.61, 2.28], [8.53, 8.27, 3.16], [8.94, 1.93, 6.36]], "N": [[11.82, 7.05, 3.34], [7.54, 5.73, 0.21], [6.57, 1.83, 0.29], [0.32, 6.46, 6.11], [8.42, 8.52, 0.58], [8.11, 5.63, 3.03], [9.3, 3.35, 4.31], [9.68, 6.33, 5.08], [8.2, 3.39, 10.86], [6.5, 7.92, 10.73], [8.37, 3.39, 1.61], [11.73, 4.46, 4.37]], "Si": [[7.34, 9.63, 5.78], [6.43, 10.91, 11.42], [1.77, 10.52, 9.08], [0.3, 7.96, 7.0], [9.02, 11.14, 2.55], [7.45, 4.84, 1.68], [7.57, 6.21, 7.66], [4.61, 4.13, 7.66], [2.67, 1.12, 5.65], [7.15, 4.74, 10.89], [9.23, 3.05, 9.47], [11.0, 10.1, 1.82], [0.26, 0.12, 8.94], [1.92, 5.54, 9.09], [10.92, 9.32, 10.16], [3.48, 4.76, 0.66], [11.11, 9.25, 5.54], [3.59, 11.7, 9.66], [7.11, 9.36, 9.9], [4.33, 11.56, 1.5], [12.02, 8.78, 3.48], [11.39, 3.74, 9.54], [3.1, 8.33, 11.6], [11.24, 6.49, 0.21], [0.62, 6.27, 2.03], [1.4, 0.69, 3.8], [1.33, 5.19, 6.8], [3.46, 3.84, 9.61], [3.31, 9.3, 5.47], [6.76, 1.11, 8.77], [8.6, 5.06, 4.6], [0.19, 0.74, 11.22], [8.17, 2.42, 0.22], [1.77, 2.5, 2.47], [9.15, 7.92, 5.77], [1.13, 4.48, 3.4], [1.33, 1.59, 7.52], [5.47, 9.78, 2.47], [2.22, 9.28, 3.45], [4.86, 0.32, 5.73], [11.39, 0.9, 4.68], [10.95, 7.48, 8.77], [4.06, 7.94, 2.83], [10.95, 3.17, 5.23], [8.94, 0.69, 9.3], [4.47, 8.01, 8.2], [2.39, 8.93, 7.53], [11.38, 6.13, 4.75], [11.98, 3.41, 7.29], [7.47, 7.23, 3.15], [2.77, 6.87, 1.31], [5.21, 11.71, 7.96], [10.36, 11.15, 8.48], [6.17, 9.62, 7.82], [6.02, 2.34, 5.37], [5.58, 1.47, 1.67], [3.69, 1.7, 10.65], [11.93, 5.9, 10.12], [6.6, 3.04, 7.52], [8.83, 8.03, 8.03], [4.88, 7.33, 10.39], [4.72, 3.96, 4.23], [5.33, 10.29, 4.75], [4.0, 3.1, 2.21], [9.8, 3.38, 2.53], [2.19, 11.26, 2.29], [7.51, 9.92, 1.22], [4.87, 5.03, 10.93], [1.1, 9.4, 10.98], [8.62, 4.16, 7.49], [8.26, 1.86, 5.02], [10.51, 11.35, 6.14], [10.15, 8.65, 0.24], [2.8, 5.12, 4.95], [5.94, 1.1, 10.92], [7.82, 7.28, 11.63], [5.29, 6.28, 6.9], [4.03, 7.11, 5.03], [0.67, 11.01, 0.56], [4.19, 10.44, 11.57], [8.55, 11.5, 4.88]]}}, "density": {"method": "It's an input.", "g_per_cm3": 2.33}, "pressure": {"method": "The static pressure at that density, in r²SCAN+rVV10 by our DFT code.", "known_error": "It was within 1.5 GPa of VASP's in 19 films. It depends on the quench, and isn't a prediction of a deposited film's stress.", "gpa": 4.5}, "thermal_conductivity": {"method": "Calculated by the harmonic theory of Allen and Feldman, in r²SCAN+rVV10 without spin, by our plane-wave PAW DFT code. That relaxed the cell's atoms again at its volume, to 0.003 eV/Å, and found its force constants by perturbation theory, at 500 eV and the k-point (¼, ¼, ¼). They were interpolated to 4×4×4 wavevectors, with the long-ranged forces of the Born charges. A mode's diffusivity sums its couplings to the others by the heat flux, and we gave that sum's delta function a Gaussian's standard deviation of 1.2 meV, which is four spacings of the lower half of the modes. The modes have Bose–Einstein statistics, and the structure is frozen at every temperature. Anharmonicity, the long free paths of sound waves, any electrons' heat and a film's interfaces are left out.", "known_error": "It failed its check, and can read far too low. For 17 films of silicon nitride, silicon and carbon at room temperature, it gave a median 0.7 of the measured value, and 0.4 to 1.0 for eight in ten. It told them apart no better than one constant does. Hydrogenated silicon came out at a third of the measured value, and a bulk diamond-like carbon at under a tenth. Three carbon films read 0.8 to 1.5 at room temperature, and 0.4 to 0.9 at 100 K.", "cautions": ["Some of these results are doubtful; see the notes after them."], "at_300_k_w_per_m_k": 0.669, "along_x_y_and_z_at_300_k_w_per_m_k": [0.645, 0.668, 0.695], "by_temperature_w_per_m_k": {"100 K": 0.384, "150 K": 0.51, "200 K": 0.587, "250 K": 0.637, "300 K": 0.669, "400 K": 0.707, "500 K": 0.727, "600 K": 0.739}, "notes_on_the_results": {"cautions": ["In this cell, halving or doubling the Gaussian changes the value at 100 K by 14%."]}}, "dielectric_response": {"method": "Perturbation theory in r²SCAN+rVV10 by our DFT code, on a shifted 2×2×2 mesh, with the ions' part from the harmonic modes at Γ. One soft mode can dominate that part in a cell.", "known_error": "These weren't checked against measurements, and defect levels in a quenched cell's gap can inflate them. In 16 cells the electronic constant was a median 7% above that of a method in VASP, and the static one 11%.", "electronic_dielectric_constant": 11.9, "static_dielectric_constant": 14.1, "mean_born_charges_e": {"H": -0.64, "N": -3.28, "Si": 0.71}}, "run_times": ["r²SCAN+rVV10 relaxation, perturbation theory with a field and Allen–Feldman sums in our DFT code (121 atoms): 1,853 s on 16 vCPUs (AMD EPYC)."]}